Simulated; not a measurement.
{"formula": "Bi2InSe4Cl", "space_group": "C2/m", "property": "relaxed structure and formation energy", "method": {"name": "r²SCAN+rVV10", "program": "dft"}, "notes": ["The values with spin–orbit coupling rest on a further run, with no atom moved. All the others leave it out. In our tests on four compounds of Pb, formation energies lay 0.12 eV per atom below measured enthalpies on average without the coupling, and 0.03 below with it.", "The hull is built from a list of measured and predicted phases of these elements, in the same method. Most of those were relaxed by a learned potential and then loosely by DFT, which in a few left the potential's cell as it was.", "Without spin–orbit coupling, which lowers free atoms of Tl, Pb, Bi and Po, the cohesive energy is too high.", "A label such as Se1 counts that element's sites, in the structure's order.", "Our list of phases has no other structure of this formula, so none was compared.", "Without spin–orbit coupling, the gap in r²SCAN+rVV10 of a compound of Pb, Bi or Po can be far wider than the real one, as it is in PbTe and Bi₂Te₃.", "With spin–orbit coupling a gap in r²SCAN+rVV10 is usually too narrow, so it needn't be nearer the real one than the gap without."], "structure": {"cell": {"a": 12.872, "b": 4.047, "c": 8.981, "beta": 116.57}, "sites": [["Bi", "4i", 0.201, 0, 0.728], ["In", "2a", 0, 0, 0], ["Se", "4i", 0.1649, 0, 0.3182], ["Se", "4i", 0.3758, 0, 0.0598], ["Cl", "2d", 0, 0.5, 0.5]], "relaxed_in": "r²SCAN+rVV10", "before_relaxation": {"source": "a calculated one, made by putting other elements into a structure from the Materials Project or the Crystallography Open Database and relaxing it with the learned potential PET-OMat", "space_group": "C2/m", "cell": {"a": 13.572, "b": 4.07, "c": 10.069, "beta": 122.83}, "sites": [["Bi", "4i", 0.1919, 0, 0.7554], ["In", "2a", 0, 0, 0], ["Se", "4i", 0.1874, 0, 0.2987], ["Se", "4i", 0.3867, 0, 0.0695], ["Cl", "2d", 0, 0.5, 0.5]]}}, "values": {"formation_energy_eV_per_atom": -0.663, "energy_above_hull_meV_per_atom": 3, "cohesive_energy_eV_per_atom": 3.15, "band_gap_eV": 1.38, "gap_is_direct": false, "least_direct_gap_eV": 1.65, "density_g_per_cm3": 7.02, "volume_Å3_per_atom": 26.15, "magnetic_order": "none", "formation_energy_with_spin_orbit_eV_per_atom": -0.595, "band_gap_with_spin_orbit_eV": 1.17, "least_direct_gap_with_spin_orbit_eV": 1.4, "dimensions_of_bonding": 3, "is_polar": false, "nearest_neighbours_Å": {"In–Se": 2.69, "Bi–Se": 2.81, "Bi–Cl": 3.2}, "neighbours": {"Bi": "6 Se (3 at 2.81 to 2.82 and 3 at 3.22 to 3.50 Å) and 2 Cl at 3.20 Å", "In": "6 Se (2 at 2.69 and 4 at 2.78 Å) [InSe₆ octahedron, angles 86 to 94°]", "Se1": "1 In at 2.69 Å and 3 Bi (2 at 2.81 and 1 at 3.50 Å)", "Se2": "2 In at 2.78 Å and 3 Bi (1 at 2.82 and 2 at 3.22 Å)", "Cl": "4 Bi at 3.20 Å"}, "lowest_mixture_of_other_formulas": [{"formula": "Bi2Se3", "space_group": "R-3m", "share_of_atoms": 0.625, "formation_energy_eV_per_atom": -0.439, "structure_is_from": "the Materials Project"}, {"formula": "InSeCl", "space_group": "P2_1/c", "share_of_atoms": 0.375, "formation_energy_eV_per_atom": -1.045, "structure_is_from": "Alexandria"}], "energy_above_that_mixture_meV_per_atom": 3}, "notes_on_the_results": {"notes": ["DFT reaches this structure both by itself and after a learned potential has taken the relaxation's first steps. No distortion of lower symmetry was looked for, except any that an order of spins or orbitals brings, so the crystal may be unstable against one.", "Through its 6 Se and 2 Cl, Bi shares faces with 2 Bi, edges with 5 Bi and 3 In, and corners with 2 Bi and 3 In. Through its 6 Se, In shares edges with 6 Bi and 2 In, and corners with 6 Bi.", "The strongest bonds, judged by their lengths, form a three-dimensional network, which would be layers without the Bi–Se bonds of 3.22 Å or more.", "The formation energy is relative to rhombohedral Bi, fcc In, trigonal Se and Cl₂ molecules.", "No moments survive from a start with parallel spins.", "The band gap is indirect, from a point near k = (0.12, 0.23, 0.43) to a point near k = (0.39, 0, −0.41). The least direct gap lies at a point near k = (0.33, 0, −0.33). Here k is in the reciprocal axes of the conventional cell."], "on_the_method": {"known_error": "On compounds with a large volume per atom in our tests, it missed measured formation enthalpies by 0.06 eV per atom and volumes by 1.7% on average. Its competing phases and elements may have used any of our builds. Put on one zero, their energies agreed within 0.13 meV per atom in nine of ten, but about one magnetic run in fifty ended in another state."}}, "run_times": {"relaxation_and_ground_state": ["r²SCAN+rVV10 single point, 3 runs (8 atoms): from 9 s (30 k-points) to 17 s (48 k-points, spin-polarised) on 4 vCPUs (Intel Xeon), summing to 42 s.", "r²SCAN+rVV10 relaxation, 3 runs (8 atoms): from 20 s (30 k-points, 6 steps) to 46 s (30 k-points, 9 steps) on 4 vCPUs (Intel Xeon), summing to 1.7 min.", "r²SCAN+rVV10 relaxation (8 atoms, 200 k-points, 8 steps): 33 s on 16 vCPUs (Intel Xeon).", "r²SCAN+rVV10 single point with band energies (8 atoms, 48 k-points, bands at 94 k-points): 10 s on 16 vCPUs (Intel Xeon).", "r²SCAN+rVV10 single point with band energies, 2 runs (8 atoms, 48 k-points): 11 s (bands at 26 k-points) and 24 s (bands at 69 k-points) on 4 vCPUs (Intel Xeon).", "r²SCAN+rVV10+SOC single point with band energies, 2 runs (8 atoms, 30 k-points): 9 s (with a search for the band edges over many further k-points) and 11 s (bands at 12 k-points) on 16 vCPUs.", "Together these used 29 vCPU-minutes."]}}